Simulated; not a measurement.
{"formula": "Sr8P5", "space_group": "C2/m", "property": "plasma frequency and Fermi velocity", "method": {"name": "r²SCAN+rVV10", "program": "The DFT code and BoltzTraP2 26.3.1", "known_error": "In our tests on 28 metals, its plasma frequencies missed the measured ones by 13% in the median and were mostly too high, most of all in the magnets Fe and FeSn, at 1.7 and 2.6 times the measured."}, "notes": ["BoltzTraP2 interpolated the bands from 962 irreducible k-points. The sums over the Fermi surface are at 300 K, without spin–orbit coupling. The plasma frequency is Drude's, unscreened. All electrons are taken to have one mean free path λ, which isn't calculated. Correlations that make electrons heavier are left out.", "These are the figures of the magnetic order that is given, and can change much with that order."], "caution": "Some of these results are doubtful; see the notes after them.", "values": {"plasma_frequency_eV": 0.9, "rms_fermi_velocity_1e5_m_per_s": 2.85, "resistivity_times_mean_free_path_1e-16_ohm_m2": 189, "lowest_plasma_frequency_eV": 0.75, "highest_plasma_frequency_eV": 1.04, "resistivity_times_mean_free_path_along_best_axis_1e-16_ohm_m2": 144, "resistivity_times_mean_free_path_along_worst_axis_1e-16_ohm_m2": 263, "spin_polarisation_of_current_percent": 11}, "structure": {"cell": {"a": 14.077, "b": 8.984, "c": 10.202, "beta": 130.96}, "sites": [["Sr", "4i", 0.0062, 0, 0.7009], ["Sr", "4i", 0.4625, 0, 0.6605], ["Sr", "8j", 0.2225, 0.2168, 0.1632], ["P", "2a", 0, 0, 0], ["P", "4h", 0, 0.2577, 0.5], ["P", "4i", 0.2905, 0, 0.9971]], "relaxed_in": "r²SCAN+rVV10", "starting_structure": "a calculated one from the Alexandria database"}, "ground_state": {"method": "r²SCAN+rVV10", "program": "dft", "energy_above_hull_meV_per_atom": 117, "magnetic_order": "ferromagnetic", "kind_of_order_is_decided_in_this_method": false}, "notes_on_the_results": {"notes": ["The plasma frequency is 1.04 eV at 4° from a, 0.89 along b and 0.75 at 4° from the normal to the ab plane, with a root mean square of 0.90.", "The resistivity times λ is 144 × 10⁻¹⁶ Ω m² at 4° from a, 195 along b and 263 at 4° from the normal to the ab plane, with a harmonic mean of 189.", "The mean plasma frequency is 0.67 eV for the majority spin and 0.60 eV for the minority spin, which add in squares. In these sums the two spins have 0.11 and 0.03 states per eV and atom, with root-mean-square velocities of 2.39 and 4.15 × 10⁵ m/s. With one relaxation time, the current's spin polarisation is 11%, in favour of the majority spin.", "In this method it has few carriers, whose number rests on a slight overlap of the bands, so these figures are only rough.", "The remaining notes are on the crystal's structure and ground state.", "The magnetic order is undecided, since no order with opposed spins was tried. DFT often gives a metal weak moments that the real one lacks, so this one's may not be real."]}, "run_times": {"this_property": ["r²SCAN+rVV10 single point with band energies, 7 runs (13 atoms, 192 k-points, spin-polarised): from 44 s (bands at 336 k-points) to 74 s (bands at 962 k-points) on 16 vCPUs (AMD EPYC), summing to 6.1 min.", "BoltzTraP2, band interpolation and Boltzmann transport, 4 runs (13 atoms, 3 bands): from 2 s (55 irreducible k-points) to 4 s (962 irreducible k-points) on 4 vCPUs (Intel Xeon), summing to 10 s.", "Together these used 98 vCPU-minutes."]}}